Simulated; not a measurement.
{"material": "amorphous SiO₂/largely crystalline HfO₂ with an oxide layer of 75% Pr and 25% Gd", "family": "dipole layers between amorphous silica and largely crystalline hafnia", "design": {"dopant": "Pr", "codopant": "Gd", "share": 25}, "added_cations_1e14_per_cm2": {"Gd": 1.81, "Pr": 5.44}, "method": "Learned potentials made this structure. NEP89 quenched the two films, and PET-MAD relaxed them, and then, with every mass set to 25 u, melted the middle of the stack at 5000 K, held it at 3200 K for 4.5 ps, cooled it to 1400 K in 9 ps and then to 100 K, and relaxed it. r²SCAN in VASP at 420 eV (PAW, Γ point, dipole correction) then relaxed it for up to 12 steps, towards 0.12 eV/Å. Atoms tagged 0 stayed where the potentials put them, and those tagged 2 moved as one body. A threshold shift is the vacuum step of a blank, which is the same stack with a layer of HfO₂, less this stack's. The learned potential is poor for open 4f shells, so it melted Y in place of Gd, and only the DFT relaxation tells the two apart. There Gd is trivalent, with its 4f electrons held in the core, so their levels are left out of the gap. The learned potential is poor for open 4f shells, so it melted La in place of Pr, and only the DFT relaxation tells the two apart. There Pr is trivalent, with its 4f electrons held in the core, so their levels are left out of the gap. Our DFT code has no PAW file of Eu, Gd or Yb with 4f in the core, so VASP calculated these cells. The undoped ones are our DFT code's.", "check_against_measurements": "This method missed its check: for six elements, differences between mean shifts were 0.32 V off, where 0.25 was allowed and predicting no change gives 0.44. That supports a large change's direction, and not its size. The other quantities are unchecked. Measured with Gd alone, in other stacks: about −0.35 V from a cap of unknown dose, though +0.11 V without the gate's silicon overlayer (Caraveo-Frescas et al., Applied Physics Letters, 2012). No measured shift was compared for Pr.", "limits": "There is no silicon channel, gate metal or fixed charge, and the layer was put at the interface by hand. The potentials have no explicit long-range electrostatics. PET-MAD's energies favour large dipoles more than r²SCAN's do, so it probably exaggerates differences between layers. The slab's free faces can set its gap. The melt's height is fixed by an assumed volume for each oxide, which the added thickness mostly repeats.", "note": "This is one small glass. Its step scatters from glass to glass by 0.6 to 1.2 V, depending on the layer, so only the mean of many is a prediction. A state's shares are of its weight inside VASP's PAW spheres, and another division would give other shares.", "caution": "Some of these results are doubtful; see the notes after them.", "zero_of_the_shifts": "The blank only adds HfO₂ to HfO₂, which should shift nothing, yet its vacuum step lies 0.26 ± 0.05 V from that of the stack with no layer, for an unknown cause. So the zero of these shifts is unsure by about that much, and those from the blank were mostly more negative than the measured ones.", "threshold_shift_of_all_cells_V": {"mean": -0.551, "standard_error": 0.065, "cells": 128, "mean_from_the_stack_with_no_layer": -0.287}, "r2SCAN": {"vacuum_step_hafnia_less_silica_eV": -0.424, "slab_gap_eV": 4.117, "highest_filled_state_shares": {"O": 0.95, "Si": 0.0, "Hf": 0.05, "Gd": 0.0, "Pr": 0.0}, "lowest_empty_state_shares": {"O": 0.21, "Si": 0.05, "Hf": 0.21, "Gd": 0.44, "Pr": 0.1}, "threshold_shift_V": -1.101, "largest_force_left_eV_per_angstrom": 0.132, "dopants": {"Gd": {"effective_coordination_number": 4.78, "oxygen_bond_angstrom": 2.274, "share_of_its_oxygens_on_Si": 0.78, "share_of_its_oxygens_on_Hf": 0.33}, "Pr": {"effective_coordination_number": 5.72, "oxygen_bond_angstrom": 2.441, "share_of_its_oxygens_on_Si": 0.56, "share_of_its_oxygens_on_Hf": 0.48}}, "Si_O_Si_bridges": 40, "oxygens_on_one_Si": 16, "O_O_bonds": 0}, "structure_from_the_learned_potentials": {"cell_angstrom": [10.5, 10.5, 29.0], "elements": "O Si Si O O O Si O O O O Si O Si Si O Si Si O O O Si Si O O O O O O O O O Si O O O Si Si O O O Si O O O O Si O Si O Si O O O O Si O O Si Si O O Si Si O O Si O Si O O O Hf O O Hf O O Hf O O O Hf Hf Hf O O Hf O O Hf O O Hf O O O Hf O O O O O O Hf Hf O O O O O O O O O O O Hf Hf O O O O O O Hf Hf O O Hf O O Hf Hf Hf O O O O Hf O Hf Hf Hf O O O Gd O O Pr Pr O O Pr Pr O Gd Pr Pr O O O O", "tags": "11011110011110101111101110110111100101000000001100000110011111001001000012212211222112212211122211111112211121121222122111212212221122222111122111111111111111111111", "positions_angstrom": [[1.506, 2.545, 9.383], [1.827, 8.25, 9.205], [0.545, 3.571, 8.629], [0.285, 8.508, 12.782], [0.086, 4.585, 9.809], [10.489, 7.772, 15.376], [7.752, 3.031, 10.736], [4.433, 6.752, 5.042], [5.133, 9.379, 5.538], [2.553, 3.931, 11.976], [6.579, 3.804, 9.869], [9.455, 5.4, 10.592], [4.665, 3.099, 12.996], [8.955, 9.348, 6.678], [5.94, 6.145, 13.092], [5.259, 4.156, 5.098], [3.523, 4.338, 13.245], [1.013, 8.294, 14.218], [8.566, 8.547, 11.229], [8.838, 2.251, 9.802], [5.981, 7.216, 14.303], [8.358, 6.497, 7.932], [6.91, 8.399, 11.322], [6.807, 4.858, 13.505], [2.759, 1.135, 11.342], [4.256, 7.725, 7.479], [8.699, 6.344, 9.5], [9.977, 6.372, 11.738], [6.817, 6.023, 7.856], [1.757, 1.874, 14.138], [3.756, 9.282, 12.056], [6.138, 8.764, 9.872], [5.948, 10.274, 9.221], [9.848, 2.943, 7.654], [9.446, 10.3, 7.892], [4.834, 0.533, 10.174], [4.066, 5.213, 5.476], [3.478, 10.264, 10.867], [5.896, 3.523, 7.508], [5.955, 1.586, 5.583], [10.474, 4.151, 5.365], [6.244, 3.152, 5.962], [1.408, 8.662, 7.715], [2.59, 8.597, 5.475], [10.284, 9.016, 5.753], [8.441, 7.936, 7.252], [0.713, 0.697, 14.375], [10.085, 0.255, 10.456], [6.064, 0.06, 6.196], [7.864, 3.404, 5.776], [1.165, 8.214, 6.182], [2.559, 4.74, 5.028], [1.379, 4.453, 7.531], [7.429, 0.341, 9.418], [2.775, 9.465, 9.665], [1.242, 4.994, 5.98], [0.971, 6.608, 6.011], [4.814, 5.424, 9.275], [10.086, 7.977, 11.445], [9.044, 0.588, 9.316], [6.503, 6.874, 11.719], [8.616, 4.254, 11.361], [9.262, 3.897, 6.44], [3.867, 6.323, 8.269], [2.597, 6.793, 9.155], [5.434, 0.229, 7.696], [4.122, 8.143, 5.881], [0.531, 8.101, 10.145], [6.134, 4.733, 8.569], [9.126, 5.378, 7.082], [7.634, 10.082, 6.039], [3.843, 5.244, 7.075], [3.633, 9.456, 17.569], [5.486, 7.715, 22.155], [5.485, 10.438, 21.962], [1.906, 0.456, 19.709], [8.986, 7.715, 22.154], [7.238, 5.229, 23.916], [9.435, 2.79, 16.114], [0.601, 3.768, 16.196], [8.988, 10.438, 21.962], [0.235, 2.788, 23.966], [8.986, 3.936, 23.543], [9.041, 2.424, 19.688], [5.454, 5.509, 19.837], [3.735, 5.229, 23.917], [8.984, 2.464, 22.154], [6.431, 3.036, 14.18], [3.735, 8.037, 23.968], [7.236, 2.787, 23.972], [9.005, 5.797, 19.62], [5.158, 3.586, 19.255], [7.855, 4.102, 19.138], [8.987, 9.185, 23.545], [0.236, 8.037, 23.968], [0.237, 10.48, 23.919], [7.182, 6.474, 20.306], [1.737, 4.286, 19.824], [2.063, 0.303, 17.687], [2.923, 4.435, 14.724], [6.462, 1.845, 17.695], [5.266, 10.361, 18.482], [0.326, 6.555, 20.334], [0.235, 5.23, 23.917], [1.987, 3.935, 23.543], [6.216, 0.132, 16.573], [9.229, 1.827, 17.861], [5.281, 8.66, 16.502], [7.236, 10.478, 23.919], [2.219, 7.959, 17.413], [6.54, 9.446, 12.484], [8.988, 5.189, 21.959], [2.194, 2.716, 18.817], [1.987, 10.438, 21.962], [5.487, 5.189, 21.96], [5.487, 2.464, 22.156], [3.69, 1.268, 20.367], [5.487, 3.936, 23.543], [7.236, 6.6, 22.443], [1.929, 5.614, 18.427], [7.336, 1.486, 20.331], [0.198, 1.378, 20.325], [1.987, 2.463, 22.154], [3.169, 9.179, 19.556], [3.736, 2.788, 23.969], [3.736, 1.349, 22.445], [5.509, 1.514, 19.578], [7.237, 8.037, 23.97], [1.985, 5.189, 21.96], [1.986, 9.185, 23.544], [0.627, 9.199, 19.352], [3.7, 6.376, 20.25], [0.235, 6.599, 22.442], [5.487, 9.185, 23.545], [0.235, 1.349, 22.444], [1.986, 7.715, 22.152], [3.736, 10.479, 23.92], [5.351, 3.395, 15.807], [8.017, 4.262, 16.329], [1.912, 7.595, 19.436], [8.385, 2.422, 14.383], [7.235, 1.349, 22.445], [3.736, 6.6, 22.442], [6.454, 3.861, 17.451], [10.293, 4.066, 19.745], [1.541, 9.8, 14.618], [6.373, 0.808, 14.634], [4.033, 2.812, 10.864], [10.378, 0.902, 15.75], [10.169, 0.619, 13.15], [4.384, 9.003, 14.132], [10.236, 9.438, 17.257], [4.393, 5.675, 12.812], [7.885, 9.503, 16.628], [7.218, 7.207, 16.445], [0.653, 2.148, 11.545], [9.066, 6.879, 17.988], [7.978, 0.474, 13.141], [1.557, 5.928, 16.097], [2.74, 2.369, 16.269], [7.1, 2.158, 11.924], [2.357, 7.42, 14.305], [5.854, 5.796, 17.863], [4.11, 0.342, 16.042]]}, "structure_after_r2SCAN": {"cell_angstrom": [10.5, 10.5, 29.0], "elements": "O Si Si O O O Si O O O O Si O Si Si O Si Si O O O Si Si O O O O O O O O O Si O O O Si Si O O O Si O O O O Si O Si O Si O O O O Si O O Si Si O O Si Si O O Si O Si O O O Hf O O Hf O O Hf O O O Hf Hf Hf O O Hf O O Hf O O Hf O O O Hf O O O O O O Hf Hf O O O O O O O O O O O Hf Hf O O O O O O Hf Hf O O Hf O O Hf Hf Hf O O O O Hf O Hf Hf Hf O O O Gd O O Pr Pr O O Pr Pr O Gd Pr Pr O O O O", "tags": "11011110011110101111101110110111100101000000001100000110011111001001000012212211222112212211122211111112211121121222122111212212221122222111122111111111111111111111", "positions_angstrom": [[1.438, 2.464, 9.311], [1.837, 8.272, 9.203], [0.545, 3.571, 8.629], [0.331, 8.619, 12.716], [0.116, 4.581, 9.839], [10.399, 7.823, 15.276], [7.783, 3.076, 10.732], [4.433, 6.752, 5.042], [5.133, 9.379, 5.538], [2.684, 3.903, 11.903], [6.654, 3.85, 9.831], [9.49, 5.423, 10.615], [4.656, 3.251, 13.258], [8.955, 9.348, 6.678], [5.859, 6.29, 13.078], [5.259, 4.156, 5.098], [3.468, 4.468, 13.226], [0.95, 8.439, 14.192], [8.566, 8.584, 11.223], [8.907, 2.248, 9.899], [5.846, 7.38, 14.287], [8.358, 6.497, 7.932], [6.916, 8.486, 11.33], [6.737, 5.032, 13.531], [2.891, 1.15, 11.393], [4.256, 7.725, 7.479], [8.731, 6.335, 9.494], [9.996, 6.429, 11.745], [6.817, 6.023, 7.856], [1.611, 1.999, 14.056], [3.756, 9.231, 12.002], [6.207, 8.798, 9.844], [6.002, 10.297, 9.201], [9.848, 2.943, 7.654], [9.446, 10.3, 7.892], [4.888, 0.51, 10.176], [4.066, 5.213, 5.476], [3.513, 10.258, 10.844], [5.896, 3.523, 7.508], [5.955, 1.586, 5.583], [10.474, 4.151, 5.365], [6.244, 3.152, 5.962], [1.408, 8.662, 7.715], [2.59, 8.597, 5.475], [10.284, 9.016, 5.753], [8.441, 7.936, 7.252], [0.526, 0.87, 14.331], [10.184, 0.223, 10.41], [6.064, 0.06, 6.196], [7.864, 3.404, 5.776], [1.165, 8.214, 6.182], [2.559, 4.74, 5.028], [1.379, 4.453, 7.531], [7.467, 0.414, 9.373], [2.765, 9.514, 9.636], [1.242, 4.994, 5.98], [0.971, 6.608, 6.011], [4.824, 5.436, 9.27], [10.091, 8.039, 11.417], [9.104, 0.597, 9.326], [6.477, 6.979, 11.729], [8.629, 4.291, 11.394], [9.262, 3.897, 6.44], [3.867, 6.323, 8.269], [2.611, 6.816, 9.162], [5.434, 0.229, 7.696], [4.122, 8.143, 5.881], [0.532, 8.099, 10.115], [6.134, 4.733, 8.569], [9.126, 5.378, 7.082], [7.634, 10.082, 6.039], [3.843, 5.244, 7.075], [3.414, 9.699, 17.515], [5.234, 8.099, 22.003], [5.232, 10.822, 21.809], [1.628, 0.585, 19.637], [8.733, 8.098, 22.001], [6.985, 5.613, 23.764], [9.264, 2.979, 16.007], [0.328, 4.066, 16.055], [8.736, 10.822, 21.81], [-0.017, 3.172, 23.814], [8.733, 4.32, 23.391], [8.822, 2.735, 19.56], [5.209, 5.869, 19.733], [3.482, 5.613, 23.764], [8.731, 2.848, 22.001], [6.404, 3.329, 14.458], [3.482, 8.421, 23.816], [6.983, 3.171, 23.819], [8.79, 6.086, 19.505], [4.986, 3.899, 19.28], [7.697, 4.392, 18.95], [8.735, 9.569, 23.393], [-0.016, 8.421, 23.816], [-0.016, 10.864, 23.766], [6.955, 6.786, 20.162], [1.544, 4.463, 19.658], [1.916, 0.593, 17.625], [2.723, 4.647, 14.633], [6.174, 2.063, 17.714], [5.004, 10.593, 18.468], [0.007, 6.951, 20.223], [-0.018, 5.614, 23.764], [1.734, 4.319, 23.39], [6.048, 0.329, 16.615], [8.994, 2.078, 17.77], [5.118, 8.87, 16.534], [6.983, 10.862, 23.766], [1.968, 8.242, 17.356], [6.515, 9.555, 12.47], [8.735, 5.573, 21.806], [2.151, 3.275, 18.331], [1.734, 10.822, 21.809], [5.234, 5.573, 21.808], [5.234, 2.848, 22.004], [3.349, 1.658, 20.216], [5.234, 4.32, 23.391], [6.983, 6.984, 22.29], [1.648, 5.952, 18.424], [7.1, 1.85, 20.221], [0.06, 1.791, 20.172], [1.734, 2.847, 22.001], [2.915, 9.432, 19.503], [3.483, 3.172, 23.817], [3.483, 1.733, 22.292], [5.237, 1.754, 19.554], [6.984, 8.421, 23.818], [1.732, 5.573, 21.808], [1.734, 9.569, 23.392], [0.374, 9.483, 19.253], [3.48, 6.76, 20.127], [-0.018, 6.983, 22.29], [5.234, 9.569, 23.393], [-0.018, 1.733, 22.291], [1.733, 8.099, 22.0], [3.483, 10.863, 23.767], [4.988, 3.62, 15.92], [7.574, 4.201, 16.107], [1.662, 7.834, 19.372], [8.344, 2.672, 14.218], [6.982, 1.733, 22.292], [3.483, 6.984, 22.29], [6.14, 4.073, 17.489], [10.095, 4.376, 19.616], [1.288, 9.962, 14.704], [6.328, 1.133, 14.761], [4.426, 2.737, 11.112], [10.138, 1.104, 15.671], [10.055, 0.739, 13.059], [4.295, 9.144, 14.133], [10.105, 9.575, 17.08], [4.33, 5.799, 12.776], [7.723, 9.704, 16.565], [6.994, 7.45, 16.408], [0.8, 2.15, 11.478], [8.872, 7.114, 17.843], [7.852, 0.693, 13.168], [1.444, 6.098, 16.067], [2.705, 2.594, 16.12], [6.889, 2.239, 11.784], [2.355, 7.674, 14.35], [5.631, 6.047, 17.763], [3.982, 0.487, 15.932]]}, "notes_on_the_results": {"known_limit": "Where our DFT code holds a lanthanide's 4f shell in the core, it uses pslibrary's PAW files with an added f projector. That projector was set by agreement with VASP, so a repeat in VASP isn't wholly independent. "}, "run_times": ["melt and quench of 2 cells with the learned potential PET-MAD, 64 runs (164 atoms): 1,934 to 5,823 s each on 4 vCPUs (AMD EPYC, Intel Xeon).", "r²SCAN relaxation in VASP, 128 runs (164 atoms): 898 to 4,539 s each on 16 vCPUs (AMD EPYC, Intel Xeon).", "HSE06 single point in VASP, 4 runs (164 atoms): 1,324 to 2,390 s each on 16 vCPUs (AMD EPYC, Intel Xeon)."]}